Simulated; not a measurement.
{"formula": "La2MnO2Se2", "space_group": "Cmc2_1", "property": "phonon spectrum", "method": {"name": "harmonic phonons by finite displacements in r²SCAN", "program": "The DFT code for the forces and phonopy 4.13 for the interpolation, with our own scripts for the force constants and sums", "known_error": "In our tests of r²SCAN on magnetic insulators, mostly with a U, the highest optical frequency at Γ, without any longitudinal shift, was typically 1% from the measured one and at worst 35% (17 crystals), and the entropy, which lacks the spins' part, up to 22% too low (4)."}, "notes": ["The force constants are from frozen waves at 6 distinct wavevectors, on a superlattice that is at least 8 Å across.", "The LO–TO splitting is from Born charges and ε∞ found by perturbation theory with PBEsol+U, on the crystal as relaxed in PBEsol+U, with a U of 3.9 eV on Mn, so the longitudinal modes and the highest frequency are less sure than the rest.", "The optical frequencies at Γ are without the shift of the longitudinal modes.", "On a superlattice under 10 Å across the displacements may be off by 5% or more, since it has few of the long waves on which they rest.", "The sums over the modes are given whether or not the crystal survives to each temperature, and leave out anharmonicity, thermal expansion and the spins' part.", "An instability between the calculated wavevectors could be missed, as could a weak one to a uniform strain.", "The Debye temperature is that of a Debye spectrum with the same mean frequency, and can lie far from the usual one, which rests on the sound waves.", "The dispersion's lines are in the reciprocal axes of the conventional cell, and run from Γ up to the wave that doubles the primitive cell. A point with * is interpolated, which is least sure for the lowest branches, and can make a real mode imaginary. At ζ = 0 the longitudinal modes have their shift for that direction. On a superlattice under 10 Å across, a low mode with * can be off by half or more, as one was in our test of HfVGe.", "Wavevectors q are in the reciprocal axes of the conventional cell. After ≡ comes the shortest equivalent one.", "The remaining notes are on the crystal's structure and ground state.", "r²SCAN can choose the wrong magnetic order, or give one to a crystal that really has none."], "caution": "The crystal's structure or ground state is in some doubt; see the notes after the results.", "structure": {"cell": {"a": 4.017, "b": 16.494, "c": 17.57}, "sites": [["La", "4a", 0, 0.0742, 0], ["La", "4a", 0, 0.0768, 0.3275], ["La", "4a", 0, 0.2258, 0.8224], ["La", "4a", 0, 0.2334, 0.5036], ["Mn", "4a", 0, 0.3645, 0.6644], ["Mn", "4a", 0, 0.4132, 0.136], ["O", "4a", 0, 0.2083, 0.9587], ["O", "4a", 0, 0.2115, 0.3682], ["O", "4a", 0, 0.3684, 0.776], ["O", "4a", 0, 0.3709, 0.553], ["Se", "4a", 0, 0.003, 0.1656], ["Se", "4a", 0, 0.2634, 0.1645], ["Se", "4a", 0, 0.4177, 0.9885], ["Se", "4a", 0, 0.4242, 0.3515]], "relaxed_in": "r²SCAN", "starting_structure": "a calculated one from the Materials Project"}, "values": {"has_imaginary_modes": false, "highest_frequency_cm-1": 547, "optical_frequencies_at_gamma_cm-1": [38, 38, 46, 56, 57, 60, 63, 67, 70, 72, 75, 78, 80, 81, 82, 84, 86, 87, 92, 93, 93, 95, 97, 98, 101, 104, 104, 104, 106, 110, 112, 116, 117, 128, 128, 129, 133, 136, 136, 144, 149, 149, 156, 164, 170, 173, 179, 186, 187, 193, 194, 194, 198, 221, 221, 226, 237, 301, 303, 305, 306, 319, 326, 330, 333, 357, 365, 368, 368, 373, 389, 408, 408, 420, 445, 451, 461, 504, 509, 525, 544], "highest_longitudinal_frequency_at_gamma_cm-1": 545, "frequencies_at_zone_boundary_cm-1": {"q = (0, 0, 1/2)": [22, 22, 23, 23, 37, 37, 57, 57, 66, 66, 66, 66, 72, 72, 78, 78, 80, 80, 87, 87, 90, 90, 92, 92, 96, 96, 103, 103, 106, 106, 107, 107, 114, 114, 116, 116, 128, 128, 133, 133, 140, 140, 148, 148, 150, 150, 169, 169, 181, 181, 187, 187, 194, 194, 196, 196, 221, 221, 235, 235, 302, 302, 306, 306, 328, 328, 329, 329, 364, 364, 366, 366, 389, 389, 408, 408, 444, 444, 460, 460, 506, 506, 547, 547], "q = (1, 0, 0) ≡ (0, 1, 0)": [38, 43, 48, 51, 51, 53, 54, 59, 61, 62, 68, 72, 72, 78, 80, 81, 83, 83, 83, 86, 92, 92, 93, 94, 96, 96, 100, 101, 106, 107, 107, 108, 110, 118, 120, 120, 121, 123, 125, 135, 138, 140, 143, 147, 151, 160, 164, 168, 171, 176, 185, 188, 194, 194, 195, 195, 226, 227, 229, 236, 302, 304, 305, 306, 318, 326, 326, 330, 357, 364, 367, 374, 378, 402, 408, 408, 446, 455, 468, 473, 497, 522, 526, 538], "q = (1, 0, 1/2) ≡ (0, 1, 1/2)": [39, 39, 43, 43, 54, 54, 59, 59, 66, 66, 69, 69, 78, 78, 79, 79, 84, 84, 88, 88, 89, 89, 92, 92, 95, 95, 95, 95, 105, 105, 109, 109, 114, 114, 121, 121, 122, 122, 130, 130, 140, 140, 147, 147, 153, 153, 168, 168, 172, 172, 187, 187, 194, 194, 195, 195, 226, 226, 232, 232, 303, 303, 306, 306, 322, 322, 328, 328, 365, 365, 366, 366, 390, 390, 408, 408, 453, 453, 471, 471, 504, 504, 536, 536], "q = (1/2, 1/2, 0)": [54, 54, 62, 65, 72, 72, 78, 80, 82, 85, 87, 90, 90, 93, 95, 97, 102, 103, 105, 107, 110, 111, 112, 113, 116, 117, 119, 119, 120, 122, 126, 126, 127, 130, 133, 133, 135, 138, 139, 140, 145, 150, 150, 152, 163, 163, 169, 172, 177, 189, 190, 192, 198, 198, 202, 203, 219, 219, 228, 230, 277, 278, 301, 301, 304, 305, 308, 308, 326, 327, 330, 332, 419, 419, 436, 437, 460, 462, 472, 474, 498, 499, 519, 519], "q = (1/2, 1/2, 1/2)": [54, 54, 66, 66, 68, 68, 80, 80, 84, 84, 90, 90, 92, 92, 99, 99, 99, 99, 106, 106, 108, 108, 114, 114, 117, 117, 119, 119, 121, 121, 126, 126, 129, 129, 131, 131, 138, 138, 139, 139, 148, 148, 151, 151, 162, 162, 169, 169, 184, 184, 192, 192, 198, 198, 203, 203, 219, 219, 229, 229, 278, 278, 300, 300, 305, 305, 308, 308, 327, 327, 331, 331, 418, 418, 439, 439, 457, 457, 476, 476, 498, 498, 519, 519]}, "dispersion_cm-1": {"(ζ, 0, 0)": {"ζ = 0": [0, 0, 0, 38, 39, 46, 56, 57, 63, 65, 67, 70, 75, 75, 78, 80, 81, 82, 84, 86, 88, 92, 93, 93, 96, 97, 98, 101, 104, 104, 104, 110, 112, 116, 117, 128, 128, 128, 129, 133, 136, 136, 145, 149, 149, 156, 164, 170, 173, 179, 186, 187, 193, 194, 198, 201, 221, 221, 226, 237, 301, 305, 306, 319, 324, 330, 333, 357, 365, 365, 368, 373, 389, 402, 408, 420, 422, 445, 451, 461, 504, 509, 525, 544], "ζ = 1/2*": [52, 55, 62, 66, 69, 74, 78, 80, 83, 84, 86, 89, 91, 93, 93, 97, 100, 103, 105, 108, 110, 111, 111, 113, 117, 117, 118, 119, 121, 122, 125, 125, 127, 131, 133, 133, 134, 139, 139, 140, 145, 150, 150, 152, 162, 163, 169, 172, 177, 189, 190, 192, 197, 198, 203, 204, 219, 219, 228, 230, 277, 278, 301, 301, 304, 305, 307, 308, 325, 327, 330, 332, 419, 419, 437, 437, 461, 461, 473, 474, 498, 499, 519, 519], "ζ = 1": [38, 43, 48, 51, 51, 53, 54, 59, 61, 62, 68, 72, 72, 78, 80, 81, 83, 83, 83, 86, 92, 92, 93, 94, 96, 96, 100, 101, 106, 107, 107, 108, 110, 118, 120, 120, 121, 123, 125, 135, 138, 140, 143, 147, 151, 160, 164, 168, 171, 176, 185, 188, 194, 194, 195, 195, 226, 227, 229, 236, 302, 304, 305, 306, 318, 326, 326, 330, 357, 364, 367, 374, 378, 402, 408, 408, 446, 455, 468, 473, 497, 522, 526, 538]}, "(0, ζ, 0)": {"ζ = 0": [0, 0, 0, 38, 39, 46, 56, 58, 60, 63, 68, 70, 72, 78, 79, 80, 81, 83, 84, 86, 87, 93, 93, 93, 95, 97, 98, 101, 104, 104, 104, 106, 112, 112, 116, 117, 128, 129, 133, 135, 136, 144, 148, 149, 156, 158, 164, 171, 173, 179, 186, 187, 193, 194, 194, 199, 221, 226, 234, 238, 301, 303, 305, 306, 319, 326, 330, 340, 357, 365, 368, 368, 373, 408, 408, 420, 430, 449, 451, 475, 504, 525, 525, 544], "ζ = 1/2*": [25, 25, 43, 44, 45, 49, 51, 61, 62, 64, 68, 70, 74, 75, 77, 77, 82, 84, 86, 88, 92, 92, 94, 95, 96, 96, 99, 99, 101, 101, 106, 108, 111, 113, 119, 119, 125, 127, 130, 135, 141, 142, 146, 147, 150, 161, 167, 168, 171, 177, 185, 189, 193, 194, 194, 197, 225, 225, 232, 236, 301, 303, 305, 306, 319, 326, 330, 332, 355, 365, 367, 374, 376, 408, 408, 414, 435, 452, 463, 474, 500, 524, 525, 541], "ζ = 1": [38, 43, 48, 51, 51, 53, 54, 59, 61, 62, 68, 72, 72, 78, 80, 81, 83, 83, 83, 86, 92, 92, 93, 94, 96, 96, 100, 101, 106, 107, 107, 108, 110, 118, 120, 120, 121, 123, 125, 135, 138, 140, 143, 147, 151, 160, 164, 168, 171, 176, 185, 188, 194, 194, 195, 195, 226, 227, 229, 236, 302, 304, 305, 306, 318, 326, 326, 330, 357, 364, 367, 374, 378, 402, 408, 408, 446, 455, 468, 473, 497, 522, 526, 538]}, "(0, 0, ζ)": {"ζ = 0": [0, 0, 0, 38, 39, 46, 56, 57, 60, 63, 67, 70, 72, 75, 78, 80, 82, 82, 84, 86, 87, 92, 93, 95, 95, 98, 101, 104, 104, 104, 106, 109, 110, 115, 116, 117, 128, 128, 131, 133, 136, 138, 145, 149, 149, 159, 168, 170, 179, 180, 186, 187, 194, 194, 194, 198, 221, 221, 232, 237, 301, 303, 306, 306, 325, 326, 330, 333, 357, 365, 368, 370, 388, 389, 408, 408, 442, 445, 456, 461, 504, 509, 544, 545], "ζ = 1/4*": [11, 12, 20, 32, 33, 50, 51, 59, 60, 64, 68, 70, 71, 73, 79, 79, 80, 81, 86, 87, 88, 92, 92, 94, 95, 98, 102, 104, 105, 105, 106, 109, 112, 115, 116, 117, 128, 128, 132, 134, 137, 139, 144, 149, 149, 156, 168, 169, 180, 181, 186, 187, 194, 194, 194, 197, 221, 221, 233, 237, 301, 303, 306, 306, 326, 327, 329, 332, 359, 365, 367, 368, 388, 389, 408, 408, 443, 445, 457, 461, 505, 508, 546, 546], "ζ = 1/2": [22, 22, 23, 23, 37, 37, 57, 57, 66, 66, 66, 66, 72, 72, 78, 78, 80, 80, 87, 87, 90, 90, 92, 92, 96, 96, 103, 103, 106, 106, 107, 107, 114, 114, 116, 116, 128, 128, 133, 133, 140, 140, 148, 148, 150, 150, 169, 169, 181, 181, 187, 187, 194, 194, 196, 196, 221, 221, 235, 235, 302, 302, 306, 306, 328, 328, 329, 329, 364, 364, 366, 366, 389, 389, 408, 408, 444, 444, 460, 460, 506, 506, 547, 547]}}, "density_of_states": {"bin_width_cm-1": 40, "percent_of_modes": [1, 13, 22, 17, 12, 6, 1, 6, 5, 3, 4, 4, 4, 1]}, "mean_frequency_cm-1": 201, "mean_frequency_by_element_cm-1": {"La": 129, "Mn": 153, "O": 377, "Se": 122}, "debye_temperature_of_the_mean_frequency_K": 386, "widest_gap_cm-1": 38, "branch_groups": [{"branches": 56, "range_cm-1": [0, 204], "kinetic_energy_percent": {"Se": 41, "La": 41, "Mn": 16}}, {"branches": 4, "range_cm-1": [219, 238], "kinetic_energy_percent": {"Mn": 59, "La": 16, "Se": 15, "O": 11}}, {"branches": 24, "range_cm-1": [276, 547], "kinetic_energy_percent": {"O": 94}}], "zero_point_energy_meV_per_atom": 37.4, "vibrational_free_energy_meV_per_atom": {"50 K": 37, "100 K": 33, "200 K": 14, "298 K": -15, "600 K": -144, "1000 K": -375}, "vibrational_entropy_J_per_K_mol_atoms": {"50 K": 3.9, "100 K": 11.6, "200 K": 23.8, "298 K": 32.4, "600 K": 48.9, "1000 K": 61.4}, "isochoric_heat_capacity_J_per_K_mol_atoms": {"50 K": 7.6, "100 K": 14.5, "200 K": 20.4, "298 K": 22.5, "600 K": 24.3, "1000 K": 24.7}, "isochoric_specific_heat_at_298_K_J_per_g_K": 0.302, "mean_on_site_force_constant_N_per_m": {"La": 168, "Mn": 107, "O": 143, "Se": 78}, "rms_displacement_along_one_axis_at_298_K_Å": {"La": 0.081, "Mn": 0.124, "O": 0.087, "Se": 0.1}, "rms_displacement_along_one_axis_at_0_K_Å": {"La": 0.034, "Mn": 0.053, "O": 0.057, "Se": 0.045}, "rms_displacement_by_axis_at_298_K_Å": {"La": {"a": 0.075, "b": 0.081, "c": 0.088}, "Mn": {"a": 0.124, "b": 0.139, "c": 0.107}, "O": {"a": 0.082, "b": 0.092, "c": 0.086}, "Se": {"a": 0.099, "b": 0.096, "c": 0.104}}}, "ground_state": {"method": "r²SCAN", "program": "dft", "energy_above_hull_meV_per_atom": 18, "magnetic_order": "antiferromagnetic"}, "notes_on_the_results": {"notes": ["The zone's boundary is listed only where a wave doubles the cell. The softest mode there has 55% of its kinetic energy on La and 30% on Se, and moves the atoms mostly along a.", "The forces are those of its calculated antiferromagnetic order at 0 K.", "The remaining notes are on the crystal's structure and ground state.", "The crystal's relaxation began in space group Cc with 28 atoms in the primitive cell, and ended within 0.03 Å of the higher symmetry of space group Cmc2_1.", "The crystal lies 18 meV per atom above another structure of this formula, one built by analogy with a form of Ce₂MnO₂Se₂, in space group P-4m2.", "Without a U, the gap in r²SCAN of a compound with moments on an open d shell can be several times too narrow."]}, "run_times": {"this_property": ["r²SCAN single point, 225 runs (spin-polarised): from 52 s (28 atoms, 56 k-points) to 4.7 min (56 atoms, 28 k-points) on 16 vCPUs, summing to 9.0 h.", "PBEsol+U single point (28 atoms, 20 k-points, spin-polarised): 19 s on 16 vCPUs (AMD EPYC).", "PBEsol+U relaxation, 2 runs (28 atoms, spin-polarised): 64 s (20 k-points, 7 steps) and 80 s (80 k-points, 2 steps) on 16 vCPUs.", "PBEsol+U single point with band energies, 3 runs (28 atoms, 80 k-points, spin-polarised): from 78 s (bands at 9 k-points) to 2.2 min (bands at 52 k-points) on 16 vCPUs (AMD EPYC), summing to 5.1 min.", "PBEsol+U DFPT permittivity and Born charges with their ground state (28 atoms, 40 k-points, further k-points of its own for the field's response, spin-polarised): 12 min on 16 vCPUs (AMD EPYC).", "phonopy, phonon spectrum and thermal properties from given force constants (28 atoms): 7 s on 4 vCPUs (AMD EPYC).", "phonopy, phonon density of states from given force constants (28 atoms): 4 s on 4 vCPUs (AMD EPYC).", "phonopy, phonon dispersion from given force constants (28 atoms): 2 s on 4 vCPUs (AMD EPYC).", "Together these used 149 vCPU-hours."]}}